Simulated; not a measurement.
{"formula": "La3TiSe6", "space_group": "Cmc2_1", "property": "orbital make-up of the electronic states", "method": {"name": "r²SCAN+rVV10, with Löwdin's projections of the states", "program": "our DFT code", "known_error": "In our tests on 61 crystals, our DFT code and VASP agreed within 0.05 eV on a centre and 1 point on a share nine times in ten, but another choice of orbitals often changes a share by 10 to 60% of itself, and typically moves a centre by 0.1 eV, or by 0.3 for an early metal's d and 0.7 for a metal's p."}, "notes": ["Our DFT code projects the states on free atoms' orbitals, made orthogonal by Löwdin's method, and our own script averages over energy, so counts and shares are approximate.", "A shell's centre is the mean energy of the middle 80% of its filled states, over all its element's atoms, and its marks are the means around their 10% and 90% points. Its count includes its share of the bonds, so a formally empty shell has one too.", "The shares of the highest filled and the lowest empty state are means over any states that are degenerate with them. Those within 0.3 eV can differ, since a flatter band nearby can outweigh that state.", "The rest of the states lies in shells that aren't named, such as most elements' outer s, or in no orbital, as between the atoms. Most metals' empty p shells aren't projected on, so their neighbours' counts and shares take in part of that weight.", "The d shell of La is wide enough to take in part of the neighbours' states, so its weight in the filled states can be too high.", "The f shell of La is empty in the free atom, so its count is mixed in from other states, and its weight in the filled states depends much on the projection.", "r²SCAN puts the empty f levels of La too low, so their share of the lowest empty states can be too high.", "These states are calculated without spin–orbit coupling, which would split Se 4p.", "The remaining notes are on the crystal's structure and ground state.", "Without a U, the gap in r²SCAN+rVV10 of a compound with moments on an open d shell can be several times too narrow.", "r²SCAN+rVV10 can choose the wrong magnetic order, or give one to a crystal that really has none."], "caution": "The crystal's structure or ground state is in some doubt; see the notes after the results.", "values": {"filled_shells": {"La 5d": {"electrons_per_atom": 1.7, "centre_eV": null, "lower_mark_eV": null, "upper_mark_eV": -2.1}, "La 4f": {"electrons_per_atom": 0.2, "centre_eV": -2.39, "lower_mark_eV": -3.6, "upper_mark_eV": -1.5}, "Ti 3d": {"electrons_per_atom": 2.6, "centre_eV": -2.36, "lower_mark_eV": -5.5, "upper_mark_eV": 0.0}, "Se 4p": {"electrons_per_atom": 4.6, "centre_eV": -3.09, "lower_mark_eV": -4.3, "upper_mark_eV": -1.9}}, "shares_within_0.3_eV_of_the_valence_band_top_percent": {"Ti 3d": 72, "Se 4p": 15, "La 5d": 8, "La 4f": 3, "the rest": 3}, "shares_within_0.3_eV_of_the_conduction_band_bottom_percent": {"Ti 3d": 59, "La 5d": 22, "Se 4p": 9, "La 4f": 5, "the rest": 5}, "shares_of_the_highest_filled_state_percent": {"Ti 3d": 70, "Se 4p": 17, "La 5d": 8, "La 4f": 3, "the rest": 2}, "shares_of_the_lowest_empty_state_percent": {"Ti 3d": 57, "La 5d": 25, "Se 4p": 7, "La 4f": 4, "the rest": 7}, "other_spins_edge_below_the_valence_band_top_eV": 1.44, "other_spins_edge_above_the_conduction_band_bottom_eV": 0.25, "top_and_bottom_have_opposite_spins": false}, "structure": {"cell": {"a": 11.615, "b": 14.354, "c": 7.078}, "sites": [["La", "4a", 0, 0.101, 0], ["La", "8b", 0.183, 0.4004, 0.0823], ["Ti", "4a", 0, 0.301, 0.6223], ["Se", "4a", 0, 0.2787, 0.2742], ["Se", "4a", 0, 0.4603, 0.7713], ["Se", "8b", 0.1619, 0.0271, 0.2915], ["Se", "8b", 0.1655, 0.2369, 0.7941]], "relaxed_in": "r²SCAN+rVV10", "starting_structure": "a calculated one from the Alexandria database"}, "ground_state": {"method": "r²SCAN+rVV10", "program": "our DFT code", "energy_above_hull_meV_per_atom": 106, "magnetic_order": "ferromagnetic", "kind_of_order_is_decided_in_this_method": false}, "notes_on_the_results": {"notes": ["Part of La 5d lies far down, among the s bands, which pull its lower mark down to −11.6 eV, and can pull its centre too, which comes out at −4.03 eV, so neither is given as a value.", "Energies are from the valence-band top, and states are counted down to −12 eV, or −17 for La 5d, Ti 3d and Se 4p. A shell may have gaps between its marks, so its centre is a mean and needn't be a level. Weight in a distant band can pull a mark far out, and the centre too.", "The remaining notes are on the crystal's structure and ground state.", "The magnetic order is undecided, since an order that lay near or below parallel spins in rougher runs has no final run on this structure.", "A distortion to a lower symmetry shifts atoms by up to 0.06 Å, which is averaged out in the structure that is given."]}, "run_times": {"this_property": ["Our DFT code, r²SCAN+rVV10 single point with density of states (40 atoms, 48 k-points, 144-point k-mesh for the density of states, spin-polarised): 32 min on 16 vCPUs (AMD EPYC)."]}}